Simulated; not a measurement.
{"formula": "CoU2S5", "space_group": "C2/c", "property": "electric field gradients and quadrupole couplings", "method": {"name": "r²SCAN", "program": "dft", "known_error": "In our tests on 74 crystals, none a known magnet or with a U, 83 quadrupole couplings lay typically 10% from the measured ones, but small ones can be far off, and in four salts with nearly degenerate d orbitals Fe's Mössbauer splittings were mostly 1.6 to 3 times too large."}, "notes": ["The gradients are for atoms at rest. Vzz is the tensor's principal value of largest size. A coupling is the size of eQVzz/h, for the isotope's tabulated quadrupole moment Q (Stone, IAEA, INDC(NDS)-0833, 2021). A site's number counts its element's sites in the structure's order.", "Spin–orbit coupling is left out, which can move the gradients at and beside U. In our tests it moved some heavy elements' by next to nothing, and Bi's in Bi₂Se₃ by over half.", "The gradients are those of the magnetic state, whose order, uneven filling of the orbitals or slight distortion can give a site a gradient or an asymmetry that the structure's symmetry forbids. Where it makes a site's atoms differ, the largest is given. An NQR line leaves out the hyperfine field of that order, which would split it.", "The remaining notes are on the crystal's structure and ground state.", "A partly filled 5f shell has several states in r²SCAN, and a calculation can end in one that is up to 0.1 eV per atom above the lowest, with another gap and another ranking of the magnetic orders.", "The ground state's moments on uranium are the spins alone, without the orbital moments that spin–orbit coupling brings. The real moments on uranium, and their order, may be quite different, or they may vanish.", "r²SCAN puts the filled 5f levels of uranium too high and the empty ones too low, which can close a gap, and then makes its magnetic order unreliable.", "r²SCAN can give a metal moments that are too large, or that the real one lacks, and can choose the wrong order."], "caution": "Some of these results are doubtful; see the notes after them.", "values": {"sites": {"Co": {"Vzz_1e21_V_per_m2": -1.64, "asymmetry": 0.4, "Vzz_axis": "at 81° to its shortest bond (to S)", "isotope": "59Co", "quadrupole_coupling_size_MHz": 16.7, "highest_NQR_line_MHz": 3.52}, "U": {"Vzz_1e21_V_per_m2": null}, "S1": {"Vzz_1e21_V_per_m2": 1.01, "asymmetry": 0.43, "isotope": "33S", "quadrupole_coupling_size_MHz": 1.7, "highest_NQR_line_MHz": 0.874}, "S2": {"Vzz_1e21_V_per_m2": 6.56, "asymmetry": 0.31, "isotope": "33S", "quadrupole_coupling_size_MHz": 11.0, "highest_NQR_line_MHz": 5.59}, "S3": {"Vzz_1e21_V_per_m2": 7.48, "asymmetry": 0.11, "isotope": "33S", "quadrupole_coupling_size_MHz": 12.6, "highest_NQR_line_MHz": 6.29}}}, "structure": {"cell": {"a": 14.76, "b": 6.123, "c": 7.058, "beta": 97.91}, "sites": [["Co", "4c", 0.25, 0.25, 0], ["U", "8f", 0.1087, 0.2091, 0.5832], ["S", "4e", 0, 0.0887, 0.25], ["S", "8f", 0.0966, 0.3781, 0.9277], ["S", "8f", 0.2218, 0.0689, 0.3192]], "relaxed_in": "r²SCAN", "starting_structure": "a calculated one from the Materials Project"}, "ground_state": {"method": "r²SCAN", "program": "dft", "energy_above_hull_meV_per_atom": 31, "magnetic_order": "ferromagnetic"}, "notes_on_the_results": {"notes": ["In 10²¹ V/m², Vzz comes out as +17.3 (asymmetry 0.65) at U. That isn't given as a value, since the f shell may be partly filled, and this calculation can't be relied on for which of its orbitals are filled.", "By Löwdin's projections, Co's d orbitals hold 7.74 electrons, and dxy + dx²−y² − (dxz + dyz)/2 − dz² is 0.00, with z along the axis of Vzz. These counts move charge from anions to cations, so they compare only between sites with like neighbours, and to about 0.03 electron. A positive imbalance makes Vzz more positive, but uneven p orbitals, which aren't counted, often outweigh it.", "At S1, S2 and S3, a coarser mesh of k-points may change the gradient by up to a quarter, or by 0.04 × 10²¹ V/m² where it is small.", "The remaining notes are on the crystal's structure and ground state.", "The ground state's bands, in r²SCAN, touch or overlap only slightly, and that functional can close a real gap.", "Spin–orbit coupling takes the ground state's density of states at the Fermi level from 0.17 to 0.25 per eV per atom."]}, "run_times": {"this_property": ["r²SCAN single point with electric field gradients, 2 runs (16 atoms, spin-polarised): 2.5 min (288 k-points) and 5.7 min (720 k-points) on 16 vCPUs (AMD EPYC).", "r²SCAN single point (16 atoms, 288 k-points, spin-polarised): 3.5 min on 16 vCPUs (AMD EPYC).", "Together these used 3.1 vCPU-hours."]}}